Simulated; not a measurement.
{"formula": "Y6As2TeSe3", "space_group": "C2/m", "property": "electric field gradients and quadrupole couplings", "method": {"name": "r²SCAN+rVV10", "program": "dft", "known_error": "In our tests on 74 crystals, 83 quadrupole couplings of various elements lay typically 10% from the measured ones, and within 25% four times in five, though small ones can be far off."}, "notes": ["The gradients are for atoms at rest. Vzz is the tensor's principal value of largest size. A coupling is the size of eQVzz/h, for the isotope's tabulated quadrupole moment Q (Stone, IAEA, INDC(NDS)-0833, 2021). A site's number counts its element's sites in the structure's order.", "Spin–orbit coupling is left out, which can move the gradients at and beside Te. In our tests it moved some heavy elements' by next to nothing, and Bi's in Bi₂Se₃ by over half."], "caution": "Some of these results are doubtful; see the notes after them.", "structure": {"cell": {"a": 17.964, "b": 4.119, "c": 8.264, "beta": 102.87}, "sites": [["Y", "4i", 0.1706, 0, 0.5772], ["Y", "4i", 0.1747, 0, 0.1011], ["Y", "4i", 0.4937, 0, 0.728], ["As", "4i", 0.3327, 0, 0.6656], ["Te", "2a", 0, 0, 0], ["Se", "2c", 0, 0, 0.5], ["Se", "4i", 0.3379, 0, 0.1659]], "relaxed_in": "r²SCAN+rVV10", "starting_structure": "a calculated one from the Alexandria database"}, "values": {"sites": {"Y1": {"Vzz_1e21_V_per_m2": 0.73, "asymmetry": 0.58}, "Y2": {"Vzz_1e21_V_per_m2": 1.45, "asymmetry": 0.38}, "Y3": {"Vzz_1e21_V_per_m2": -0.72, "asymmetry": 0.15}, "As": {"Vzz_1e21_V_per_m2": 1.08, "asymmetry": 0.08, "Vzz_axis": "at 65° to its shortest bond (to Y)", "isotope": "75As", "quadrupole_coupling_size_MHz": 8.16, "highest_NQR_line_MHz": 4.08}, "Te": {"Vzz_1e21_V_per_m2": -1.75, "asymmetry": 0.09}, "Se1": {"Vzz_1e21_V_per_m2": 3.51, "asymmetry": 0.34}, "Se2": {"Vzz_1e21_V_per_m2": -2.39, "asymmetry": 0.05}}}, "ground_state": {"method": "r²SCAN+rVV10", "program": "dft", "energy_above_hull_meV_per_atom": 26, "magnetic_order": "none"}, "notes_on_the_results": {"notes": ["By Löwdin's projections, As's p orbital along the axis of Vzz holds 1.35 electrons, and the two across it 1.35 each on average. These counts move charge from anions to cations, so they compare only between sites with like neighbours, and to about 0.03 electron. In our tests an imbalance of under 0.2 electron followed the gradient poorly.", "At Y1, Y2, Y3, Te, Se1 and Se2, a coarser mesh of k-points may change the gradient by up to a quarter, or by 0.04 × 10²¹ V/m² where it is small."]}, "run_times": {"this_property": ["r²SCAN+rVV10 single point with electric field gradients, 2 runs (12 atoms): 18 s (288 k-points) and 31 s (756 k-points) on 16 vCPUs (AMD EPYC).", "r²SCAN+rVV10 single point (12 atoms, 288 k-points): 23 s on 16 vCPUs (AMD EPYC).", "Together these used 19 vCPU-minutes."]}}